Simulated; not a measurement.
{"formula": "Rb2MnV2O7", "space_group": "P4_2/mnm", "property": "relaxed structure and formation energy", "method": {"name": "r²SCAN+U (U = 1.7 eV on Mn and 1 eV on V)", "program": "dft", "known_error": "On oxides and halides with a U in our tests, it missed measured formation enthalpies by 0.03 eV per atom and volumes by 1% on average. Its competing phases and elements may have used any of our builds. Put on one zero, their energies agreed within 0.13 meV per atom in nine of ten, but about one magnetic run in fifty ended in another state."}, "notes": ["A learned potential took the relaxation's first steps, and DFT finished it. No distortion of lower symmetry was looked for, except any that an order of spins or orbitals brings, so the crystal may be unstable against one.", "The hull is built from a list of measured and predicted phases of these elements, in the same method. Most of those were relaxed by a learned potential and then loosely by DFT, which in a few left the potential's cell as it was.", "The energies of the metals with a U, and of O₂, F₂ and Cl₂, each have a shift that is fitted to measured formation enthalpies.", "A label such as Rb1 counts that element's sites, in the structure's order.", "The formation energy is relative to bcc Rb, Mn's fitted energy, V's fitted energy and O₂'s fitted energy.", "Our list of phases has no other structure of this formula, so none was compared.", "In our tests on oxides of divalent Mn or Ni, the gap in r²SCAN with a U was mostly too narrow, by up to 1.8 eV.", "r²SCAN+U can choose the wrong magnetic order, or give one to a crystal that really has none."], "values": {"formation_energy_eV_per_atom": -2.389, "energy_above_hull_meV_per_atom": 0, "band_gap_eV": 2.74, "gap_is_direct": true, "least_direct_gap_eV": 2.74, "density_g_per_cm3": 3.34, "volume_Å3_per_atom": 18.21, "magnetic_order": "antiferromagnetic", "kind_of_order_is_decided_in_this_method": true, "net_moment_μB_per_formula_unit": 0.0, "dimensions_of_bonding": 3, "is_polar": false, "nearest_neighbours_Å": {"V–O": 1.65, "Mn–O": 2.03, "Rb–O": 2.79}, "neighbours": {"Rb1 and Rb2": "8 O at 2.79 to 3.21 Å [distorted RbO₈ cube]", "Mn": "4 O at 2.03 Å [MnO₄ tetrahedron, angles 105 to 118°]", "V": "4 O (1 at 1.65, 2 at 1.71 and 1 at 1.80 Å) [VO₄ tetrahedron]", "O1": "2 V at 1.80 Å (140° apart) and 2 Rb at 2.91 Å", "O2": "1 V at 1.65 Å and 3 Rb (1 at 2.79 and 2 at 3.03 Å)", "O3": "1 V at 1.71 Å, 1 Mn at 2.03 Å (V–O–Mn 126°) and 2 Rb at 2.98 and 3.21 Å"}, "shortest_distances_of_other_pairs_Å": {"Mn–V": 3.35, "V–V": 3.39, "Rb–Rb": 3.62, "Rb–V": 3.62}, "lowest_mixture_of_other_formulas": [{"formula": "RbMnVO4", "space_group": "P6_3", "share_of_atoms": 0.583, "formation_energy_eV_per_atom": -2.34, "structure_is_from": "the Materials Project"}, {"formula": "RbVO3", "space_group": "Pbcm", "share_of_atoms": 0.417, "formation_energy_eV_per_atom": -2.426, "structure_is_from": "the Materials Project"}], "energy_above_that_mixture_meV_per_atom": -13}, "structure": {"cell": {"a": 8.587, "c": 11.852}, "sites": [["Rb", "4f", 0.1488, 0.1488, 0], ["Rb", "4g", 0.3204, 0.6796, 0], ["Mn", "4d", 0, 0.5, 0.25], ["V", "8j", 0.3606, 0.3606, 0.2149], ["O", "4e", 0, 0, 0.3375], ["O", "8j", 0.36, 0.36, 0.3539], ["O", "16k", 0.0869, 0.6833, 0.3386]], "relaxed_in": "r²SCAN+U (U = 1.7 eV on Mn and 1 eV on V)", "before_relaxation": {"source": "a calculated one from the Materials Project", "space_group": "P4_2/mnm", "cell": {"a": 8.758, "c": 12.059}, "sites": [["Rb", "4f", 0.1506, 0.1506, 0], ["Rb", "4g", 0.3204, 0.6796, 0], ["Mn", "4d", 0, 0.5, 0.25], ["V", "8j", 0.3609, 0.3609, 0.2161], ["O", "4e", 0, 0, 0.3364], ["O", "8j", 0.3598, 0.3598, 0.3555], ["O", "16k", 0.0867, 0.6835, 0.3375]]}}, "notes_on_the_results": {"notes": ["The lowest orders that were compared lie within 1 meV per magnetic atom of each other, so in this method the crystal would order only below about 10 K, if at all, unless other pairs of spins couple more strongly.", "Through its 4 O, Mn shares corners with 4 V. Through its 4 O, V shares corners with 2 Mn and 1 V (V–O–V 140°). That count leaves out Rb.", "The relaxed crystal is itself among the listed phases, one from the Materials Project, and the Materials Project or the COD lists a sample in its space group.", "Occupations of the d shells' natural orbitals, out of 1 for each spin, with U = 1.7 eV on Mn and 1 eV on V: Mn, majority 0.99 × 2, 0.98 × 3 and minority 0.09, 0.07 × 2, 0.04, 0.03; V, 0.37, 0.35, 0.32, 0.30, 0.29 in both spins.", "The band gap is direct, at X. The valence bands are as high at A, to within 0.01 eV."]}, "run_times": {"relaxation_and_ground_state": ["The learned potential PET-OMat, first guess at the structure, which DFT may not use (48 atoms): 10 s on 4 vCPUs (AMD EPYC).", "r²SCAN+U single point, 2 runs (48 atoms, spin-polarised): 36 s (18 k-points) and 38 s (16 k-points, light settings) on 4 vCPUs.", "r²SCAN+U single point, 7 runs (spin-polarised, light settings): from 8 s (48 atoms, 18 k-points) to 48 s (96 atoms, 8 k-points) on 16 vCPUs (AMD EPYC), summing to 2.7 min.", "r²SCAN+U single point, 5 runs (spin-polarised): from 4 s (48 atoms, 54 k-points) to 5 s (96 atoms, 8 k-points, light settings) on one H100 GPU, summing to 23 s.", "r²SCAN+U relaxation (48 atoms, 18 k-points, spin-polarised, 5 steps): 6 s on one H100 GPU.", "r²SCAN+U single point with band energies (48 atoms, 54 k-points, bands at 16 k-points, spin-polarised): 3.8 min on 4 vCPUs (Intel Xeon 6975P-C).", "r²SCAN+U single point with band energies (48 atoms, 54 k-points, bands at 12 k-points, spin-polarised): 5 s on one H100 GPU.", "Together these used 64 vCPU-minutes and 33 s of an H100."]}}